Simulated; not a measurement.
{"film": "amorphous In–Zn oxide (In:Zn = 2:1)", "defect": "an oxygen vacancy", "method": "Plane-wave PAW DFT in VASP 6.6.1, with the potentials In_d, Ga_d_GW, Zn, O and H, at 450 eV, in a periodic amorphous cell of about 72 metal atoms, made self-consistent at the one k-point (¼, ¼, ¼). Each run begins with a rough one in PBEsol, which in a charged cell gives a BRMIX warning, as it starts from neutral atoms. Every run is a single point at a structure that r²SCAN relaxed in our DFT code, in a cell that a learned potential had quenched. A defect's structure is a minimum from a search about one site. It needn't be the lowest there, nor its charge the stable one. The cell has one defect for about 100 O, and a uniform background cancels any charge. Its O are matched to the perfect film's by the least movement, which also names any vacant site, and a distance from the defect is from the nearest of that site and its H. r²SCAN and LAK are meta-GGAs, and HSE06 is a screened hybrid. A shift is a core electron's binding energy, as XPS sees it, less its element's mean in the perfect cell. An initial-state shift has no hole, and is that of the depth of r²SCAN's 1s level, for the metals too. A shift with the hole comes from the cost in total energy of taking an electron from one atom's O 1s, In 3d, Ga 2p or Zn 2p shell and out of the cell, while the valence electrons relax, without spin, and the atoms and the other core electrons are held. That cost less the 1s level's depth is set against its mean over eight O, or two atoms of that metal, drawn at random from the perfect cell, and the difference is added to the initial-state shift. A defect's cell is aligned with the perfect one on the levels of the half of the atoms that lie furthest from the defect. The atoms described are any hydroxyl's O, the nearest metal to any H on metal and, where electrons are trapped, the nearby metal or pair of metals whose spheres gain most s electrons in r²SCAN. Beside an H, those must also match the metals that hold the electrons in our DFT code. If that leaves no O or no metal, the most changed one is added, which is that within 4 Å whose 1s level the defect moves most, up or down. In, Ga and Zn count as bonded to O within 2.65, 2.35 and 2.5 Å, and to H within 2.45, 2.2 and 2.25, and H to O within 1.3.", "film's_making": "The film is modelled by 8 cubic, periodic and stoichiometric cells of 168 atoms, with no surface and no hydrogen of their own. A learned potential cooled each from a melt, at 30 K/ps from 1,900 to 700 K, at no pressure. Most compositions were cooled more slowly, but those like this one then tend to crystallise. r²SCAN relaxed the cells to zero pressure, though a cube keeps a shear stress of about 1 GPa, and aged them: it put a vacancy (neutral, and +2) or a proton at each O, or a hydride beside each metal atom, relaxed, undid that and relaxed again, and kept any form that was over 0.04 eV lower with no O–O or metal–metal bond. A wider search can still find lower ones. A sputtered or ALD film isn't made so, and its structure may differ.", "known_errors": "An initial-state shift can have the wrong sign beside a defect: in our first 450 or so defects, r²SCAN's hole added 0.4 to 1.0 eV at a hydroxyl, and took 0.3 to 1.0 eV from a metal with trapped electrons, 0.2 ± 0.1 from a hydride's metal and 0.1 ± 0.2 from an O beside a vacancy. Beside a charged defect that was alone, with no free carriers, the shifts would be roughly 0.2 eV higher for each positive charge and lower for each negative one, which can be 100% of them, and that isn't added. The few drawn atoms leave the zero of the shifts with a hole unsure by about 0.04 eV, or 8% of a shift of 0.5 eV. In five defects' cells, a cutoff of 600 eV or four k-points moved r²SCAN's shifts by at most 0.01 eV, or 2% of their mean size. Between gases, such shifts were within about 5% of those of PySCF with all electrons, though each metal had only two or three gases. No larger cell was tried, and no second code has repeated a film.", "lab_check": "Against hydroxyls' measured O 1s shifts in eight crystalline hydroxides and oxyhydroxides, r²SCAN's were 14% (0.16 eV) off on average, mostly too small, which passes our bar of 25%. LAK's and HSE06's were 12% off. In amorphous InGaZnO₄, ZnGa₂O₄ and ZnAl₂O₄, seven separations of O 1s from a metal's line, less the same in that metal's own oxide, were 92% (0.23 eV) off in r²SCAN, which misses that bar, though the sources themselves scatter by 0.1 to 0.3 eV. The shifts of metal–metal bonds in GaSe and InSe had the right sign and were 33% too small, but are too few for a test. No shift at a vacancy or a hydride was checked.", "series": "XPS shifts: oxygen vacancies in amorphous In–Zn oxide (In:Zn = 2:1)", "cell": {"name": "cell 8, site 105", "atoms_with_no_defect": "In48 Zn24 O96", "side_Å": 13.08, "film's_density_g/cm³": 6.48}, "charge": "0", "metals_about_the_vacant_site_in_the_perfect_film": "In4", "atoms_within_4_Å_of_the_defect_or_described_below,_by_their_numbers_in_this_cell,_xyz_in_Å": "the vacant site: 0.00 0.00 0.00; In 2: -0.25 -1.45 -1.36; In 10: -1.24 1.29 0.92; O 160: 0.62 0.63 2.18; O 142: 1.65 -1.70 -0.47; In 42: 2.24 -0.29 1.06; O 153: -0.45 0.33 -2.46; O 124: 2.26 1.09 -0.47; In 20: 0.57 1.96 -1.54; O 122: -2.34 -1.52 -0.68; O 85: -2.06 -0.33 2.08; O 157: 0.10 -2.22 2.40; In 33: -1.94 -2.40 1.28; O 149: -2.89 1.61 -0.51; O 82: -0.51 -3.38 -0.06; In 18: -0.47 -0.58 3.61; In 45: 1.43 -3.39 0.90; In 3: -3.51 0.05 -1.74", "about_this_form": ["In r²SCAN this form's highest filled level lies over the conduction edge or within 0.3 eV of it, so in a larger cell the band may take its electrons.", "The film doesn't go back once this defect is undone, so its changes include a lasting rearrangement."], "atoms": [{"line": "O 1s of atom 142", "is": "the most changed O within 4 Å", "neighbours_(and_how_many_O_each_metal_has)": "In at 2.11 Å (5 O), In at 2.16 Å (5 O), In at 2.19 Å (6 O), In at 2.31 Å (6 O)", "from_the_defect_Å": 2.42, "in_the_perfect_film": "In at 2.14 Å (6 O), In at 2.14 Å (6 O), In at 2.16 Å (6 O), In at 2.26 Å (6 O)", "moved_from_there_Å": 0.27, "initial-state_shift_in_r²SCAN_eV": 0.27, "of_which_the_change_from_the_perfect_film_eV": 0.75, "shift_with_the_hole_eV": {"r²SCAN": 0.05, "LAK": 0.04, "HSE06": 0.04}}, {"line": "In 3d of atom 10", "is": "a metal with a share of the trapped electrons", "neighbours": "O at 2.09, 2.15, 2.21 and 2.34 Å; nearest metal Zn at 2.93 Å", "from_the_defect_Å": 2.01, "in_the_perfect_film": "O at 2.10, 2.13, 2.15, 2.16, 2.22 and 2.24 Å; nearest metal Zn at 2.92 Å", "moved_from_there_Å": 0.16, "s_electrons_gained_in_r²SCAN": 0.16, "initial-state_shift_in_r²SCAN_eV": 0.31, "of_which_the_change_from_the_perfect_film_eV": 1.07, "shift_with_the_hole_eV": {"r²SCAN": -0.7, "LAK": -0.78, "HSE06": -0.89}}], "other_atoms_within_4_Å": {"columns": "the atom (and its neighbours), its distance from the defect in Å, its initial-state shift in r²SCAN, and the change in that from the perfect film, in eV", "rows": ["In 2 (5 O, was 6 O) 2.00 0.14 0.81", "O 160 (In4) 2.35 0.58 0.60", "In 42 (5 O, was 6 O) 2.49 0.24 0.28", "O 153 (In3) 2.53 -0.07 0.55", "O 124 (In3, was In3Zn) 2.55 -0.35 0.27", "In 20 (5 O, was 6 O) 2.56 -0.07 0.37", "O 122 (In3Zn) 2.87 0.16 0.31", "O 85 (In4) 2.94 0.50 0.25", "O 157 (In4) 3.27 0.12 0.20", "In 33 (6 O) 3.34 0.37 0.15", "O 149 (In2Zn2) 3.35 -0.06 0.30", "O 82 (In3Zn) 3.42 0.17 0.20", "In 18 (6 O) 3.68 0.19 0.26", "In 45 (6 O) 3.79 0.15 0.14", "In 3 (5 O) 3.92 0.03 0.20"]}, "initial-state_shifts_in_r²SCAN_of_the_cell's_95_O": {"mean_change_from_the_perfect_film_of_the_9_within_4_Å_eV": 0.38, "greatest_eV": {"here": 0.85, "at_the_same_sites_in_the_perfect_film": 0.82}, "number_over_+0.8_eV": {"here": 2, "at_the_same_sites_in_the_perfect_film": 1}}, "mean_seconds_for_one_hole_on_16_vCPUs,_with_the_last_two_starting_from_r²SCAN's_orbitals": {"the start in PBEsol": 210, "r²SCAN": 406, "LAK": 494, "HSE06": 1984}, "run_times": ["r²SCAN ground state, with core levels and field gradients, in VASP, 2 runs (167 to 168 atoms): 717 to 753 s each on 16 vCPUs (AMD EPYC).", "single points with a core hole in r²SCAN, then LAK, then HSE06, in VASP, 2 runs (167 atoms): 3,054 to 3,138 s each on 16 vCPUs (AMD EPYC, Intel Xeon).", "LAK ground state, with core levels and field gradients, in VASP (167 atoms): 1,007 s on 16 vCPUs (AMD EPYC).", "HSE06 ground state, with core levels and field gradients, in VASP (167 atoms): 2,978 s on 16 vCPUs (AMD EPYC)."]}